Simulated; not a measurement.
{"formula": "CsMnZrF7", "space_group": "Cmcm", "property": "band gap", "method": {"name": "HSE06, without phonons or spin–orbit coupling", "program": "dft"}, "notes": ["Whether the gap is direct is judged in the zone of the magnetic cell, which is twice as large as the crystal's primitive cell and folds its bands.", "Excitations within a partly filled d shell can absorb light far below this gap.", "The remaining notes are on the crystal's structure and ground state.", "r²SCAN+U can choose the wrong magnetic order, or give one to a crystal that really has none."], "caution": "The crystal's structure or ground state is in some doubt; see the notes after the results.", "structure": {"cell": {"a": 6.652, "b": 11.301, "c": 8.406}, "sites": [["Cs", "4a", 0, 0, 0], ["Mn", "4c", 0, 0.3108, 0.25], ["Zr", "4c", 0, 0.6897, 0.25], ["F", "4c", 0, 0.507, 0.25], ["F", "8f", 0, 0.3037, 0.5075], ["F", "8g", 0.184, 0.843, 0.25], ["F", "8g", 0.1985, 0.1448, 0.25]], "relaxed_in": "r²SCAN+U (U = 1.7 eV on Mn)", "starting_structure": "a guess, made by putting other elements into another crystal's structure, and relaxing or resizing it with learned potentials"}, "values": {"band_gap_eV": 6.05, "gap_type": "indirect, but nearly direct", "least_direct_gap_eV": 6.08, "sizes_of_the_largest_moments_within_atomic_spheres_μB": {"Mn": 4.32}}, "ground_state": {"method": "r²SCAN+U", "program": "dft", "energy_above_hull_meV_per_atom": 0, "band_gap_eV": 4.84, "magnetic_order": "antiferromagnetic", "kind_of_order_is_decided_in_this_method": false}, "notes_on_the_results": {"notes": ["The remaining notes are on the crystal's structure and ground state.", "The magnetic order is undecided, since the lowest states are too close to rank with confidence.", "The gap depends on the order: in r²SCAN+U and on the same k-points, another state, with a net moment of 5.0 μB per formula unit, has a gap that is 0.28 eV narrower."], "on_the_method": {"known_error": "We have no test on such salts of divalent manganese, and in our tests on ten ionic halides without moments, to which it gave 4 to 6 eV, HSE06 was 1.1 to 2.6 eV narrower than the measured band gap."}}, "run_times": {"this_property": ["HSE06 single point with band energies (40 atoms, 12 k-points, bands at 4 k-points, spin-polarised): 60 s on 32 vCPUs (AMD EPYC)."]}}